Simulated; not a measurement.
{"formula": "Rb2MnSiTe4", "space_group": "I-42m", "property": "effective masses", "method": {"name": "r²SCAN+rVV10 without spin–orbit coupling or phonons, as the bare bands' conductivity masses, averaged over each edge's carriers at 300 K", "program": "The DFT code and BoltzTraP2 26.3.1", "known_error": "We have no test on magnets, whose masses depend strongly on the functional."}, "notes": ["A carrier's mass is the harmonic mean over directions.", "The distance to the next band is the least at one k-point, among the states within 0.1 eV of the edge.", "The masses are averaged over magnetic domains.", "Spin–orbit coupling on its heavy atoms can change the masses markedly.", "The moments are held in their order, which a real crystal may have lost at 300 K. Another order, even of nearly the same energy, can halve or double a heavy mass.", "The remaining notes are on the crystal's structure and ground state.", "Without a U, the gap in r²SCAN+rVV10 of a compound with moments on an open d shell can be several times too narrow.", "With spin–orbit coupling a gap in r²SCAN+rVV10 is usually too narrow, so it needn't be nearer the real one than the gap without.", "r²SCAN+rVV10 can choose the wrong magnetic order, or give one to a crystal that really has none."], "structure": {"cell": {"a": 8.75, "c": 7.066}, "sites": [["Rb", "4c", 0, 0.5, 0], ["Mn", "2a", 0, 0, 0], ["Si", "2b", 0, 0, 0.5], ["Te", "8i", 0.1599, 0.1599, 0.2741]], "relaxed_in": "r²SCAN+rVV10", "starting_structure": "a calculated one from the Alexandria database"}, "values": {"electron_mass_mₑ": 0.49, "electron_masses_by_direction_mₑ": {"in the ab plane": 0.47, "along c": 0.51}, "electron_density_of_states_mass_mₑ": 0.47, "effective_density_of_conduction_states_at_300_K_per_cm3": 8e+18, "distance_to_the_next_conduction_band_of_its_spin_eV": 0.64, "hole_mass_mₑ": 1.9, "hole_masses_by_direction_mₑ": {"in the ab plane": 2.3, "along c": 1.5}, "hole_density_of_states_mass_mₑ": 2.6, "effective_density_of_valence_states_at_300_K_per_cm3": 1.1e+20, "distance_to_the_next_valence_band_of_its_spin_eV": 0.01}, "ground_state": {"method": "r²SCAN+rVV10", "program": "dft", "energy_above_hull_meV_per_atom": 2, "magnetic_order": "antiferromagnetic"}, "notes_on_the_results": {"notes": ["The magnetic cell is twice as large as the crystal's primitive cell. That folds the bands, so the next band can be the same one, brought from another wavevector."]}, "run_times": {"this_property": ["r²SCAN+rVV10 single point with band energies, 6 runs (16 atoms, 108 k-points, spin-polarised): from 61 s (bands at 24 k-points) to 9.3 min (bands at 247 k-points) on 16 vCPUs (Intel Xeon), summing to 22 min.", "BoltzTraP2, band interpolation and Boltzmann transport (16 atoms, 8 bands, 525 irreducible k-points): 13 s on 4 vCPUs (AMD EPYC).", "Together these used 5.7 vCPU-hours."]}}